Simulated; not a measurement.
{"material": "amorphous Ti₀.₈Hf₀.₂O₂ on GaN", "family": "amorphous insulators on GaN and silicon carbide", "design": {"channel": "GaN", "host": "Ti", "guest": "Hf", "share": 0.2, "nitrogen": 0}, "what": "one periodic stack of amorphous Ti₀.₈Hf₀.₂O₂ and GaN(0001), with two interfaces", "formula": "Ga120Hf7Ti28H18N120O79", "method": "Quenched from the melt with the learned potential PET-MAD, and partly relaxed in r²SCAN with the channel's inner planes held. The barriers use this stack's line-up, HSE06 edges for the channel, and dielectric-dependent PBE0 edges for the vibrating glass. The channel is two mirrored halves, whose backs are capped with hydrogen and face each other across a gap.", "check_against_measurements": {"summary": "Barriers for holes were compared with 18 photoemission values from three groups, mostly of simple oxides on GaN. A change of insulator within one group's values was 0.63 eV off, against 1.03 eV for predicting no change, but among the metal oxides alone it was hardly better than predicting no change. Barriers for electrons failed the same check (1.6 eV off, no better than no change), and oxynitrides, the interface's own dipole and the other properties are unchecked.", "properties": {"barrier for holes": {"bar": "missed, with an error in a change of 0.63 eV, where 0.5 was allowed and predicting no change gives 1.03", "least_change_taken_as_resolved": "0.65 eV"}}, "failed": {"barrier for electrons": "an error in a change of 1.63 eV, against a bar of 0.50 and 1.60 for predicting no change"}}, "known_limit": "Against 12 measured cases on GaN and SiC, ten of this method's conduction edges were within about 0.8 eV, as often high as low. MgO's was about 3 eV too low, and that of an oxide of Al and Ti 1.5 eV too high. So a change in the barrier for electrons between insulators was no better than predicting none.", "caveats": ["By our own rule, a cell is partly crystallised if its cations' strongest Bragg peak is over half a perfect crystal's. Glassy ones have 0.15 to 0.4 of it, and some lie between.", "The hybrid's gaps of these glasses can miss those of real films by about 2 eV either way. Silica's is 9.9 eV against a measured 8.9 (Afanas'ev and Stesmans, 2000), and MgO's barriers on GaN are 2.3 eV for holes and 0.1 for electrons, against a measured 1.2 and 2.8 (Supardan and colleagues, 2019)."], "against_photoemission": "This very pair wasn't compared. In the check's TiO₂ on GaN, the insulator's conduction edge over the channel's valence edge is 0.53 eV above one group's measured value, and the barrier for holes is 0.34 eV above one group's measured value. This design may miss by another amount.", "quench_ps": 13.8, "partly_crystallised": false, "strongest_bragg_peak_of_the_cations": 0.252, "barriers_ev": {"electrons": 0.928, "holes": 0.723}, "r2scan_gap_at_one_k_point_ev": 2.077, "largest_force_left_ev_angstrom": 0.368, "structure_from_learned_potential": {"lattice_angstrom": [[9.567, 5.524, 0.0], [-9.567, 5.524, 0.0], [0.0, 0.0, 45.393]], "sites_fractional": [["Ga", 0.0014, 0.5009, 0.6175], ["Ga", 0.1627, 0.8299, 0.6202], ["Ga", 0.0007, 0.0025, 0.6156], ["Ga", 0.175, 0.3359, 0.6196], ["Ga", 0.3321, 0.6707, 0.6193], ["Ga", 0.3265, 0.1609, 0.6187], ["Ga", 0.5018, 0.5052, 0.6169], ["Ga", 0.6666, 0.8338, 0.6154], ["Ga", 0.5003, 0.0059, 0.6189], ["Ga", 0.6715, 0.3359, 0.6201], ["Ga", 0.8324, 0.6713, 0.6162], ["Ga", 0.8322, 0.166, 0.6166], ["N", 0.1655, 0.6677, 0.6038], ["N", 0.3286, 0.9953, 0.6044], ["N", 0.1675, 0.1689, 0.6031], ["N", 0.3343, 0.5055, 0.604], ["N", 0.4993, 0.8377, 0.6049], ["N", 0.4994, 0.3318, 0.6066], ["N", 0.6661, 0.6676, 0.6018], ["N", 0.8336, 0.0006, 0.6022], ["N", 0.6675, 0.1704, 0.6037], ["N", 0.8338, 0.5027, 0.6042], ["N", 0.0024, 0.8362, 0.6036], ["N", 0.0044, 0.333, 0.6052], ["Ga", 0.1667, 0.6674, 0.5612], ["Ga", 0.3321, 0.9986, 0.5615], ["Ga", 0.1672, 0.1675, 0.5606], ["Ga", 0.3329, 0.5009, 0.5612], ["Ga", 0.4991, 0.8339, 0.5614], ["Ga", 0.5002, 0.3326, 0.562], ["Ga", 0.6666, 0.6667, 0.5598], ["Ga", 0.8335, 0.0001, 0.56], ["Ga", 0.6664, 0.1671, 0.561], ["Ga", 0.8331, 0.4998, 0.5611], ["Ga", 0.0012, 0.8337, 0.5608], ["Ga", 0.0013, 0.3333, 0.5615], ["N", 0.0, 0.5, 0.5468], ["N", 0.1667, 0.8333, 0.5468], ["N", 0.0, 0.0, 0.5468], ["N", 0.1667, 0.3333, 0.5468], ["N", 0.3333, 0.6667, 0.5468], ["N", 0.3333, 0.1667, 0.5468], ["N", 0.5, 0.5, 0.5468], ["N", 0.6667, 0.8333, 0.5468], ["N", 0.5, 0.0, 0.5468], ["N", 0.6667, 0.3333, 0.5468], ["N", 0.8333, 0.6667, 0.5468], ["N", 0.8333, 0.1667, 0.5468], ["Ga", 0.0, 0.5, 0.5037], ["Ga", 0.1667, 0.8333, 0.5037], ["Ga", 0.0, 0.0, 0.5037], ["Ga", 0.1667, 0.3333, 0.5037], ["Ga", 0.3333, 0.6667, 0.5037], ["Ga", 0.3333, 0.1667, 0.5037], ["Ga", 0.5, 0.5, 0.5037], ["Ga", 0.6667, 0.8333, 0.5037], ["Ga", 0.5, 0.0, 0.5037], ["Ga", 0.6667, 0.3333, 0.5037], ["Ga", 0.8333, 0.6667, 0.5037], ["Ga", 0.8333, 0.1667, 0.5037], ["N", 0.1667, 0.6667, 0.4896], ["N", 0.3333, 1.0, 0.4896], ["N", 0.1667, 0.1667, 0.4896], ["N", 0.3333, 0.5, 0.4896], ["N", 0.5, 0.8333, 0.4896], ["N", 0.5, 0.3333, 0.4896], ["N", 0.6667, 0.6667, 0.4896], ["N", 0.8333, 1.0, 0.4896], ["N", 0.6667, 0.1667, 0.4896], ["N", 0.8333, 0.5, 0.4896], ["N", 0.0, 0.8333, 0.4896], ["N", 1.0, 0.3333, 0.4896], ["Ga", 0.1667, 0.6667, 0.4465], ["Ga", 0.3333, 1.0, 0.4465], ["Ga", 0.1667, 0.1667, 0.4465], ["Ga", 0.3333, 0.5, 0.4465], ["Ga", 0.5, 0.8333, 0.4465], ["Ga", 0.5, 0.3333, 0.4465], ["Ga", 0.6667, 0.6667, 0.4465], ["Ga", 0.8333, 1.0, 0.4465], ["Ga", 0.6667, 0.1667, 0.4465], ["Ga", 0.8333, 0.5, 0.4465], ["Ga", 0.0, 0.8333, 0.4465], ["Ga", 1.0, 0.3333, 0.4465], ["N", 0.0, 0.5, 0.4324], ["N", 0.1667, 0.8333, 0.4324], ["N", 0.0, 0.0, 0.4324], ["N", 0.1667, 0.3333, 0.4324], ["N", 0.3333, 0.6667, 0.4324], ["N", 0.3333, 0.1667, 0.4324], ["N", 0.5, 0.5, 0.4324], ["N", 0.6667, 0.8333, 0.4324], ["N", 0.5, 0.0, 0.4324], ["N", 0.6667, 0.3333, 0.4324], ["N", 0.8333, 0.6667, 0.4324], ["N", 0.8333, 0.1667, 0.4324], ["Ga", 0.0, 0.5, 0.3892], ["Ga", 0.1667, 0.8333, 0.3892], ["Ga", 0.0, 0.0, 0.3892], ["Ga", 0.1667, 0.3333, 0.3892], ["Ga", 0.3333, 0.6667, 0.3892], ["Ga", 0.3333, 0.1667, 0.3892], ["Ga", 0.5, 0.5, 0.3892], ["Ga", 0.6667, 0.8333, 0.3892], ["Ga", 0.5, 0.0, 0.3892], ["Ga", 0.6667, 0.3333, 0.3892], ["Ga", 0.8333, 0.6667, 0.3892], ["Ga", 0.8333, 0.1667, 0.3892], ["N", 0.1667, 0.6667, 0.3751], ["N", 0.3333, 1.0, 0.3751], ["N", 0.1667, 0.1667, 0.3751], ["N", 0.3333, 0.5, 0.3751], ["N", 0.5, 0.8333, 0.3751], ["N", 0.5, 0.3333, 0.3751], ["N", 0.6667, 0.6667, 0.3751], ["N", 0.8333, 1.0, 0.3751], ["N", 0.6667, 0.1667, 0.3751], ["N", 0.8333, 0.5, 0.3751], ["N", 0.0, 0.8333, 0.3751], ["N", 1.0, 0.3333, 0.3751], ["H", 0.3333, 1.0, 0.3527], ["H", 0.1667, 0.1667, 0.3527], ["H", 0.3333, 0.5, 0.3527], ["H", 0.5, 0.8333, 0.3527], ["H", 0.6667, 0.6667, 0.3527], ["H", 0.6667, 0.1667, 0.3527], ["H", 0.8333, 0.5, 0.3527], ["H", 0.0, 0.8333, 0.3527], ["H", 1.0, 0.3333, 0.3527], ["Ga", 0.999, 0.5018, 0.9981], ["Ga", 0.1634, 0.8328, 0.0016], ["Ga", 0.9946, 0.9997, 0.0013], ["Ga", 0.1659, 0.3342, 0.0078], ["Ga", 0.3344, 0.6698, 0.0019], ["Ga", 0.3321, 0.1644, 0.0006], ["Ga", 0.5023, 0.5026, 0.9996], ["Ga", 0.6652, 0.8344, 0.0009], ["Ga", 0.497, 0.9997, 0.9999], ["Ga", 0.6652, 0.3329, 0.9981], ["Ga", 0.8315, 0.6682, 0.9989], ["Ga", 0.8296, 0.168, 0.0004], ["N", 0.1644, 0.6647, 0.0139], ["N", 0.3301, 0.9981, 0.0154], ["N", 0.1646, 0.1659, 0.0143], ["N", 0.3344, 0.4996, 0.0149], ["N", 0.5006, 0.8366, 0.015], ["N", 0.4987, 0.3334, 0.0131], ["N", 0.6668, 0.6678, 0.0147], ["N", 0.8294, 0.0034, 0.015], ["N", 0.6622, 0.1674, 0.014], ["N", 0.8324, 0.5009, 0.0132], ["N", 0.9969, 0.8336, 0.0144], ["N", 1.0, 0.3367, 0.0143], ["Ga", 0.1659, 0.666, 0.0571], ["Ga", 0.3335, 0.9995, 0.0576], ["Ga", 0.1666, 0.1648, 0.0581], ["Ga", 0.3357, 0.5015, 0.0582], ["Ga", 0.501, 0.8349, 0.0575], ["Ga", 0.5007, 0.3335, 0.0566], ["Ga", 0.6674, 0.667, 0.0572], ["Ga", 0.8322, 0.0004, 0.0575], ["Ga", 0.6654, 0.1668, 0.0569], ["Ga", 0.8329, 0.5002, 0.0564], ["Ga", 0.9991, 0.8325, 0.0573], ["Ga", 0.9981, 0.3341, 0.0579], ["N", 0.0, 0.5, 0.0713], ["N", 0.1667, 0.8333, 0.0713], ["N", 0.0, 0.0, 0.0713], ["N", 0.1667, 0.3333, 0.0713], ["N", 0.3333, 0.6667, 0.0713], ["N", 0.3333, 0.1667, 0.0713], ["N", 0.5, 0.5, 0.0713], ["N", 0.6667, 0.8333, 0.0713], ["N", 0.5, 0.0, 0.0713], ["N", 0.6667, 0.3333, 0.0713], ["N", 0.8333, 0.6667, 0.0713], ["N", 0.8333, 0.1667, 0.0713], ["Ga", 0.0, 0.5, 0.1144], ["Ga", 0.1667, 0.8333, 0.1144], ["Ga", 0.0, 0.0, 0.1144], ["Ga", 0.1667, 0.3333, 0.1144], ["Ga", 0.3333, 0.6667, 0.1144], ["Ga", 0.3333, 0.1667, 0.1144], ["Ga", 0.5, 0.5, 0.1144], ["Ga", 0.6667, 0.8333, 0.1144], ["Ga", 0.5, 0.0, 0.1144], ["Ga", 0.6667, 0.3333, 0.1144], ["Ga", 0.8333, 0.6667, 0.1144], ["Ga", 0.8333, 0.1667, 0.1144], ["N", 0.1667, 0.6667, 0.1285], ["N", 0.3333, 1.0, 0.1285], ["N", 0.1667, 0.1667, 0.1285], ["N", 0.3333, 0.5, 0.1285], ["N", 0.5, 0.8333, 0.1285], ["N", 0.5, 0.3333, 0.1285], ["N", 0.6667, 0.6667, 0.1285], ["N", 0.8333, 1.0, 0.1285], ["N", 0.6667, 0.1667, 0.1285], ["N", 0.8333, 0.5, 0.1285], ["N", 0.0, 0.8333, 0.1285], ["N", 1.0, 0.3333, 0.1285], ["Ga", 0.1667, 0.6667, 0.1716], ["Ga", 0.3333, 1.0, 0.1716], ["Ga", 0.1667, 0.1667, 0.1716], ["Ga", 0.3333, 0.5, 0.1716], ["Ga", 0.5, 0.8333, 0.1716], ["Ga", 0.5, 0.3333, 0.1716], ["Ga", 0.6667, 0.6667, 0.1716], ["Ga", 0.8333, 1.0, 0.1716], ["Ga", 0.6667, 0.1667, 0.1716], ["Ga", 0.8333, 0.5, 0.1716], ["Ga", 0.0, 0.8333, 0.1716], ["Ga", 1.0, 0.3333, 0.1716], ["N", 0.0, 0.5, 0.1857], ["N", 0.1667, 0.8333, 0.1857], ["N", 0.0, 0.0, 0.1857], ["N", 0.1667, 0.3333, 0.1857], ["N", 0.3333, 0.6667, 0.1857], ["N", 0.3333, 0.1667, 0.1857], ["N", 0.5, 0.5, 0.1857], ["N", 0.6667, 0.8333, 0.1857], ["N", 0.5, 0.0, 0.1857], ["N", 0.6667, 0.3333, 0.1857], ["N", 0.8333, 0.6667, 0.1857], ["N", 0.8333, 0.1667, 0.1857], ["Ga", 0.0, 0.5, 0.2289], ["Ga", 0.1667, 0.8333, 0.2289], ["Ga", 0.0, 0.0, 0.2289], ["Ga", 0.1667, 0.3333, 0.2289], ["Ga", 0.3333, 0.6667, 0.2289], ["Ga", 0.3333, 0.1667, 0.2289], ["Ga", 0.5, 0.5, 0.2289], ["Ga", 0.6667, 0.8333, 0.2289], ["Ga", 0.5, 0.0, 0.2289], ["Ga", 0.6667, 0.3333, 0.2289], ["Ga", 0.8333, 0.6667, 0.2289], ["Ga", 0.8333, 0.1667, 0.2289], ["N", 0.1667, 0.6667, 0.243], ["N", 0.3333, 1.0, 0.243], ["N", 0.1667, 0.1667, 0.243], ["N", 0.3333, 0.5, 0.243], ["N", 0.5, 0.8333, 0.243], ["N", 0.5, 0.3333, 0.243], ["N", 0.6667, 0.6667, 0.243], ["N", 0.8333, 1.0, 0.243], ["N", 0.6667, 0.1667, 0.243], ["N", 0.8333, 0.5, 0.243], ["N", 0.0, 0.8333, 0.243], ["N", 1.0, 0.3333, 0.243], ["H", 0.3333, 1.0, 0.2654], ["H", 0.1667, 0.1667, 0.2654], ["H", 0.3333, 0.5, 0.2654], ["H", 0.5, 0.8333, 0.2654], ["H", 0.6667, 0.6667, 0.2654], ["H", 0.6667, 0.1667, 0.2654], ["H", 0.8333, 0.5, 0.2654], ["H", 0.0, 0.8333, 0.2654], ["H", 1.0, 0.3333, 0.2654], ["O", 0.9895, 0.5072, 0.9571], ["Ti", 0.3179, 0.9895, 0.9441], ["Ti", 0.8348, 0.0042, 0.6749], ["O", 0.8464, 0.2567, 0.9033], ["Ti", 0.449, 0.8285, 0.835], ["O", 0.0306, 0.9195, 0.8042], ["O", 0.309, 0.1298, 0.9611], ["O", 0.5421, 0.1172, 0.7197], ["O", 0.0753, 0.0805, 0.7541], ["O", 0.9523, 0.9921, 0.9624], ["O", 0.4912, 0.7128, 0.8565], ["O", 0.093, 0.6046, 0.7764], ["O", 0.8428, 0.5368, 0.7773], ["O", 0.6711, 0.6885, 0.9111], ["O", 0.1157, 0.7874, 0.6609], ["O", 0.991, 0.3331, 0.7602], ["Ti", 0.1172, 0.0182, 0.8978], ["O", 0.3083, 0.6852, 0.6591], ["Ti", 0.8371, 0.3459, 0.9372], ["O", 0.3532, 0.3896, 0.857], ["Ti", 0.652, 0.809, 0.8794], ["O", 0.3715, 0.1314, 0.766], ["O", 0.1877, 0.881, 0.7656], ["Ti", 0.8378, 0.8615, 0.9378], ["Ti", 0.9597, 0.7456, 0.6846], ["O", 0.154, 0.4895, 0.7021], ["O", 0.9384, 0.1169, 0.8497], ["Ti", 0.1392, 0.5572, 0.8236], ["Hf", 0.008, 0.7374, 0.7849], ["O", 0.8334, 0.97, 0.9056], ["O", 0.2645, 0.9916, 0.9049], ["Hf", 0.8714, 0.9357, 0.7437], ["O", 0.1779, 0.2018, 0.904], ["O", 0.8735, 0.2758, 0.7051], ["Ti", 0.902, 0.4035, 0.783], ["O", 0.6792, 0.3539, 0.9571], ["Ti", 0.2717, 0.7106, 0.7594], ["O", 0.667, 0.817, 0.9603], ["Ti", 0.1511, 0.8263, 0.8585], ["O", 0.2851, 0.1102, 0.6581], ["Ti", 0.8322, 0.1087, 0.8819], ["O", 0.822, 0.6978, 0.6561], ["O", 0.4493, 0.8999, 0.7606], ["O", 0.1609, 0.8309, 0.9606], ["Ti", 0.3663, 0.0026, 0.743], ["O", 0.0399, 0.7086, 0.8836], ["Ti", 0.3806, 0.4175, 0.6849], ["O", 0.0818, 0.7206, 0.8256], ["Ti", 0.4986, 0.6746, 0.9389], ["O", 0.8093, 0.1283, 0.6564], ["O", 0.18, 0.4267, 0.8118], ["Ti", 0.8565, 0.4141, 0.6852], ["O", 0.0039, 0.4949, 0.6582], ["O", 0.9908, 0.8565, 0.9191], ["O", 0.4981, 0.3736, 0.9068], ["O", 0.8274, 0.9746, 0.7909], ["Hf", 0.4887, 0.5824, 0.7566], ["O", 0.9732, 0.6056, 0.7033], ["O", 0.3038, 0.5722, 0.7534], ["O", 0.2311, 0.1925, 0.808], ["Ti", 0.313, 0.6719, 0.8917], ["Ti", 0.1851, 0.0618, 0.7804], ["O", 0.8346, 0.2217, 0.9625], ["Hf", 0.0661, 0.3131, 0.7231], ["O", 0.2328, 0.3318, 0.658], ["O", 0.6852, 0.8401, 0.6558], ["O", 0.8682, 0.758, 0.757], ["O", 0.3343, 0.8454, 0.863], ["Ti", 0.4512, 0.1443, 0.6835], ["O", 0.9688, 0.1075, 0.7067], ["Ti", 0.723, 0.2094, 0.7351], ["O", 0.62, 0.7802, 0.7641], ["Ti", 0.6333, 0.9438, 0.7758], ["O", 0.779, 0.8296, 0.849], ["O", 0.5012, 0.7917, 0.9095], ["O", 0.4492, 0.4945, 0.7959], ["O", 0.6594, 0.9812, 0.8704], ["O", 0.9945, 0.0152, 0.6568], ["Hf", 0.6618, 0.5051, 0.9302], ["O", 0.834, 0.6794, 0.9576], ["O", 0.4681, 0.994, 0.9599], ["O", 0.0962, 0.9652, 0.8599], ["Hf", 0.1497, 0.0949, 0.6914], ["O", 0.5247, 0.5221, 0.9593], ["Ti", 0.3075, 0.3762, 0.8182], ["O", 0.2534, 0.7584, 0.7209], ["O", 0.7595, 0.6402, 0.7058], ["O", 0.206, 0.6864, 0.9178], ["O", 0.3229, 0.7201, 0.8072], ["O", 0.292, 0.0417, 0.7089], ["Ti", 0.9078, 0.9674, 0.8261], ["O", 0.3731, 0.6647, 0.9636], ["O", 0.4949, 0.0526, 0.6577], ["O", 0.9464, 0.425, 0.8205], ["Ti", 0.1756, 0.649, 0.6858], ["O", 0.2383, 0.2891, 0.7138], ["O", 0.8354, 0.5076, 0.915], ["Ti", 0.7598, 0.5485, 0.7406], ["O", 0.5854, 0.9643, 0.813], ["O", 0.5175, 0.5504, 0.6565], ["Hf", 0.0198, 0.6818, 0.9277], ["O", 0.4898, 0.5856, 0.709], ["O", 0.7088, 0.346, 0.6607], ["Ti", 0.6513, 0.6898, 0.6838], ["O", 0.7477, 0.0519, 0.7448], ["O", 0.0114, 0.8986, 0.7078], ["O", 0.3468, 0.5291, 0.9104], ["O", 0.7245, 0.2492, 0.7734], ["O", 0.7524, 0.3919, 0.723], ["O", 0.4713, 0.3225, 0.687], ["Ti", 0.3396, 0.3682, 0.8955], ["O", 0.7422, 0.8646, 0.7068], ["O", 0.5874, 0.4756, 0.7502], ["O", 0.1899, 0.5684, 0.8614]]}, "structure_after_r2scan": {"lattice_angstrom": [[9.567, 5.524, 0.0], [-9.567, 5.524, 0.0], [0.0, 0.0, 45.393]], "sites_fractional": [["Ga", 0.0013, 0.4978, 0.6176], ["Ga", 0.1611, 0.8259, 0.6204], ["Ga", 0.9999, 0.0, 0.616], ["Ga", 0.1751, 0.3346, 0.6193], ["Ga", 0.3317, 0.6678, 0.6193], ["Ga", 0.3249, 0.1573, 0.6192], ["Ga", 0.5009, 0.5016, 0.6168], ["Ga", 0.6656, 0.831, 0.6159], ["Ga", 0.4998, 0.0038, 0.6183], ["Ga", 0.6721, 0.3334, 0.6196], ["Ga", 0.8316, 0.6687, 0.616], ["Ga", 0.8318, 0.1626, 0.6169], ["N", 0.1653, 0.6651, 0.6038], ["N", 0.3274, 0.9924, 0.6044], ["N", 0.1667, 0.1663, 0.6033], ["N", 0.3348, 0.5039, 0.6038], ["N", 0.4988, 0.8353, 0.6049], ["N", 0.4987, 0.3282, 0.6066], ["N", 0.6654, 0.6654, 0.6019], ["N", 0.8328, 0.9972, 0.6023], ["N", 0.6681, 0.1679, 0.6035], ["N", 0.8347, 0.5012, 0.6041], ["N", 0.0018, 0.8339, 0.6037], ["N", 0.0033, 0.3297, 0.6049], ["Ga", 0.1668, 0.6672, 0.5612], ["Ga", 0.3319, 0.9983, 0.5615], ["Ga", 0.1671, 0.1672, 0.5608], ["Ga", 0.333, 0.5008, 0.5611], ["Ga", 0.4991, 0.8336, 0.5614], ["Ga", 0.4999, 0.332, 0.5621], ["Ga", 0.6666, 0.6666, 0.5599], ["Ga", 0.8335, 0.9998, 0.5602], ["Ga", 0.6667, 0.1669, 0.5609], ["Ga", 0.8335, 0.4998, 0.5611], ["Ga", 0.0013, 0.8337, 0.5609], ["Ga", 0.0012, 0.3328, 0.5615], ["N", 0.0, 0.5, 0.5468], ["N", 0.1667, 0.8333, 0.5468], ["N", 0.0, 0.0, 0.5468], ["N", 0.1667, 0.3333, 0.5468], ["N", 0.3333, 0.6667, 0.5468], ["N", 0.3333, 0.1667, 0.5468], ["N", 0.5, 0.5, 0.5468], ["N", 0.6667, 0.8333, 0.5468], ["N", 0.5, 0.0, 0.5468], ["N", 0.6667, 0.3333, 0.5468], ["N", 0.8333, 0.6667, 0.5468], ["N", 0.8333, 0.1667, 0.5468], ["Ga", 0.0, 0.5, 0.5037], ["Ga", 0.1667, 0.8333, 0.5037], ["Ga", 0.0, 0.0, 0.5037], ["Ga", 0.1667, 0.3333, 0.5037], ["Ga", 0.3333, 0.6667, 0.5037], ["Ga", 0.3333, 0.1667, 0.5037], ["Ga", 0.5, 0.5, 0.5037], ["Ga", 0.6667, 0.8333, 0.5037], ["Ga", 0.5, 0.0, 0.5037], ["Ga", 0.6667, 0.3333, 0.5037], ["Ga", 0.8333, 0.6667, 0.5037], ["Ga", 0.8333, 0.1667, 0.5037], ["N", 0.1667, 0.6667, 0.4896], ["N", 0.3333, 1.0, 0.4896], ["N", 0.1667, 0.1667, 0.4896], ["N", 0.3333, 0.5, 0.4896], ["N", 0.5, 0.8333, 0.4896], ["N", 0.5, 0.3333, 0.4896], ["N", 0.6667, 0.6667, 0.4896], ["N", 0.8333, 1.0, 0.4896], ["N", 0.6667, 0.1667, 0.4896], ["N", 0.8333, 0.5, 0.4896], ["N", 0.0, 0.8333, 0.4896], ["N", 1.0, 0.3333, 0.4896], ["Ga", 0.1667, 0.6667, 0.4465], ["Ga", 0.3333, 1.0, 0.4465], ["Ga", 0.1667, 0.1667, 0.4465], ["Ga", 0.3333, 0.5, 0.4465], ["Ga", 0.5, 0.8333, 0.4465], ["Ga", 0.5, 0.3333, 0.4465], ["Ga", 0.6667, 0.6667, 0.4465], ["Ga", 0.8333, 1.0, 0.4465], ["Ga", 0.6667, 0.1667, 0.4465], ["Ga", 0.8333, 0.5, 0.4465], ["Ga", 0.0, 0.8333, 0.4465], ["Ga", 1.0, 0.3333, 0.4465], ["N", 0.0, 0.5, 0.4324], ["N", 0.1667, 0.8333, 0.4324], ["N", 0.0, 0.0, 0.4324], ["N", 0.1667, 0.3333, 0.4324], ["N", 0.3333, 0.6667, 0.4324], ["N", 0.3333, 0.1667, 0.4324], ["N", 0.5, 0.5, 0.4324], ["N", 0.6667, 0.8333, 0.4324], ["N", 0.5, 0.0, 0.4324], ["N", 0.6667, 0.3333, 0.4324], ["N", 0.8333, 0.6667, 0.4324], ["N", 0.8333, 0.1667, 0.4324], ["Ga", 0.0, 0.5, 0.3892], ["Ga", 0.1667, 0.8333, 0.3892], ["Ga", 0.0, 0.0, 0.3892], ["Ga", 0.1667, 0.3333, 0.3892], ["Ga", 0.3333, 0.6667, 0.3892], ["Ga", 0.3333, 0.1667, 0.3892], ["Ga", 0.5, 0.5, 0.3892], ["Ga", 0.6667, 0.8333, 0.3892], ["Ga", 0.5, 0.0, 0.3892], ["Ga", 0.6667, 0.3333, 0.3892], ["Ga", 0.8333, 0.6667, 0.3892], ["Ga", 0.8333, 0.1667, 0.3892], ["N", 0.1667, 0.6667, 0.3751], ["N", 0.3333, 1.0, 0.3751], ["N", 0.1667, 0.1667, 0.3751], ["N", 0.3333, 0.5, 0.3751], ["N", 0.5, 0.8333, 0.3751], ["N", 0.5, 0.3333, 0.3751], ["N", 0.6667, 0.6667, 0.3751], ["N", 0.8333, 1.0, 0.3751], ["N", 0.6667, 0.1667, 0.3751], ["N", 0.8333, 0.5, 0.3751], ["N", 0.0, 0.8333, 0.3751], ["N", 1.0, 0.3333, 0.3751], ["H", 0.3333, 1.0, 0.3527], ["H", 0.1667, 0.1667, 0.3527], ["H", 0.3333, 0.5, 0.3527], ["H", 0.5, 0.8333, 0.3527], ["H", 0.6667, 0.6667, 0.3527], ["H", 0.6667, 0.1667, 0.3527], ["H", 0.8333, 0.5, 0.3527], ["H", 0.0, 0.8333, 0.3527], ["H", 1.0, 0.3333, 0.3527], ["Ga", 0.0012, 0.5034, 0.9979], ["Ga", 0.1657, 0.8338, 0.0007], ["Ga", 0.9963, 0.0006, 0.0011], ["Ga", 0.1676, 0.3353, 0.0074], ["Ga", 0.3364, 0.6702, 0.0016], ["Ga", 0.3341, 0.1665, 0.0006], ["Ga", 0.5049, 0.5032, 0.9996], ["Ga", 0.6674, 0.8356, 0.001], ["Ga", 0.5, 0.0016, 0.9997], ["Ga", 0.6682, 0.3346, 0.9979], ["Ga", 0.8334, 0.6694, 0.9987], ["Ga", 0.8318, 0.17, 0.0001], ["N", 0.1671, 0.6665, 0.0137], ["N", 0.332, 0.9993, 0.015], ["N", 0.1661, 0.1669, 0.0143], ["N", 0.3368, 0.5002, 0.0148], ["N", 0.5024, 0.8376, 0.0149], ["N", 0.5016, 0.3346, 0.0132], ["N", 0.6688, 0.669, 0.0148], ["N", 0.8315, 0.0048, 0.0148], ["N", 0.6649, 0.1693, 0.014], ["N", 0.8347, 0.5023, 0.0131], ["N", 0.9996, 0.8346, 0.0142], ["N", 0.0019, 0.3383, 0.0142], ["Ga", 0.1661, 0.6664, 0.0569], ["Ga", 0.3334, 0.9993, 0.0573], ["Ga", 0.1667, 0.1649, 0.058], ["Ga", 0.3359, 0.5016, 0.0581], ["Ga", 0.5011, 0.8351, 0.0573], ["Ga", 0.5012, 0.3337, 0.0565], ["Ga", 0.6677, 0.6672, 0.0572], ["Ga", 0.8324, 0.0006, 0.0574], ["Ga", 0.6656, 0.1671, 0.0567], ["Ga", 0.8331, 0.5004, 0.0562], ["Ga", 0.9994, 0.8325, 0.057], ["Ga", 0.9983, 0.3343, 0.0577], ["N", 0.0, 0.5, 0.0713], ["N", 0.1667, 0.8333, 0.0713], ["N", 0.0, 0.0, 0.0713], ["N", 0.1667, 0.3333, 0.0713], ["N", 0.3333, 0.6667, 0.0713], ["N", 0.3333, 0.1667, 0.0713], ["N", 0.5, 0.5, 0.0713], ["N", 0.6667, 0.8333, 0.0713], ["N", 0.5, 0.0, 0.0713], ["N", 0.6667, 0.3333, 0.0713], ["N", 0.8333, 0.6667, 0.0713], ["N", 0.8333, 0.1667, 0.0713], ["Ga", 0.0, 0.5, 0.1144], ["Ga", 0.1667, 0.8333, 0.1144], ["Ga", 0.0, 0.0, 0.1144], ["Ga", 0.1667, 0.3333, 0.1144], ["Ga", 0.3333, 0.6667, 0.1144], ["Ga", 0.3333, 0.1667, 0.1144], ["Ga", 0.5, 0.5, 0.1144], ["Ga", 0.6667, 0.8333, 0.1144], ["Ga", 0.5, 0.0, 0.1144], ["Ga", 0.6667, 0.3333, 0.1144], ["Ga", 0.8333, 0.6667, 0.1144], ["Ga", 0.8333, 0.1667, 0.1144], ["N", 0.1667, 0.6667, 0.1285], ["N", 0.3333, 1.0, 0.1285], ["N", 0.1667, 0.1667, 0.1285], ["N", 0.3333, 0.5, 0.1285], ["N", 0.5, 0.8333, 0.1285], ["N", 0.5, 0.3333, 0.1285], ["N", 0.6667, 0.6667, 0.1285], ["N", 0.8333, 1.0, 0.1285], ["N", 0.6667, 0.1667, 0.1285], ["N", 0.8333, 0.5, 0.1285], ["N", 0.0, 0.8333, 0.1285], ["N", 1.0, 0.3333, 0.1285], ["Ga", 0.1667, 0.6667, 0.1716], ["Ga", 0.3333, 1.0, 0.1716], ["Ga", 0.1667, 0.1667, 0.1716], ["Ga", 0.3333, 0.5, 0.1716], ["Ga", 0.5, 0.8333, 0.1716], ["Ga", 0.5, 0.3333, 0.1716], ["Ga", 0.6667, 0.6667, 0.1716], ["Ga", 0.8333, 1.0, 0.1716], ["Ga", 0.6667, 0.1667, 0.1716], ["Ga", 0.8333, 0.5, 0.1716], ["Ga", 0.0, 0.8333, 0.1716], ["Ga", 1.0, 0.3333, 0.1716], ["N", 0.0, 0.5, 0.1857], ["N", 0.1667, 0.8333, 0.1857], ["N", 0.0, 0.0, 0.1857], ["N", 0.1667, 0.3333, 0.1857], ["N", 0.3333, 0.6667, 0.1857], ["N", 0.3333, 0.1667, 0.1857], ["N", 0.5, 0.5, 0.1857], ["N", 0.6667, 0.8333, 0.1857], ["N", 0.5, 0.0, 0.1857], ["N", 0.6667, 0.3333, 0.1857], ["N", 0.8333, 0.6667, 0.1857], ["N", 0.8333, 0.1667, 0.1857], ["Ga", 0.0, 0.5, 0.2289], ["Ga", 0.1667, 0.8333, 0.2289], ["Ga", 0.0, 0.0, 0.2289], ["Ga", 0.1667, 0.3333, 0.2289], ["Ga", 0.3333, 0.6667, 0.2289], ["Ga", 0.3333, 0.1667, 0.2289], ["Ga", 0.5, 0.5, 0.2289], ["Ga", 0.6667, 0.8333, 0.2289], ["Ga", 0.5, 0.0, 0.2289], ["Ga", 0.6667, 0.3333, 0.2289], ["Ga", 0.8333, 0.6667, 0.2289], ["Ga", 0.8333, 0.1667, 0.2289], ["N", 0.1667, 0.6667, 0.243], ["N", 0.3333, 1.0, 0.243], ["N", 0.1667, 0.1667, 0.243], ["N", 0.3333, 0.5, 0.243], ["N", 0.5, 0.8333, 0.243], ["N", 0.5, 0.3333, 0.243], ["N", 0.6667, 0.6667, 0.243], ["N", 0.8333, 1.0, 0.243], ["N", 0.6667, 0.1667, 0.243], ["N", 0.8333, 0.5, 0.243], ["N", 0.0, 0.8333, 0.243], ["N", 1.0, 0.3333, 0.243], ["H", 0.3333, 1.0, 0.2654], ["H", 0.1667, 0.1667, 0.2654], ["H", 0.3333, 0.5, 0.2654], ["H", 0.5, 0.8333, 0.2654], ["H", 0.6667, 0.6667, 0.2654], ["H", 0.6667, 0.1667, 0.2654], ["H", 0.8333, 0.5, 0.2654], ["H", 0.0, 0.8333, 0.2654], ["H", 1.0, 0.3333, 0.2654], ["O", 0.9972, 0.5098, 0.9569], ["Ti", 0.3274, 0.9984, 0.9447], ["Ti", 0.8313, 0.9934, 0.6758], ["O", 0.8667, 0.2676, 0.9033], ["Ti", 0.4264, 0.8166, 0.8329], ["O", 0.0383, 0.8899, 0.8072], ["O", 0.3148, 0.138, 0.961], ["O", 0.5357, 0.0916, 0.719], ["O", 0.0761, 0.0492, 0.7549], ["O", 0.9594, 0.9911, 0.9622], ["O", 0.4834, 0.7239, 0.8587], ["O", 0.0875, 0.5747, 0.7751], ["O", 0.8406, 0.5086, 0.775], ["O", 0.6752, 0.6888, 0.9117], ["O", 0.1111, 0.773, 0.6606], ["O", 0.9961, 0.3063, 0.7615], ["Ti", 0.1259, 0.0133, 0.8977], ["O", 0.3081, 0.674, 0.6593], ["Ti", 0.8464, 0.3496, 0.9373], ["O", 0.3631, 0.3852, 0.858], ["Ti", 0.6537, 0.8186, 0.8801], ["O", 0.3675, 0.1004, 0.7665], ["O", 0.1857, 0.8516, 0.7655], ["Ti", 0.8446, 0.8588, 0.9379], ["Ti", 0.9538, 0.7253, 0.6846], ["O", 0.1493, 0.4739, 0.7029], ["O", 0.9415, 0.1127, 0.8496], ["Ti", 0.1353, 0.5388, 0.8229], ["Hf", 0.0027, 0.7097, 0.7833], ["O", 0.8398, 0.9694, 0.9061], ["O", 0.2804, 0.0028, 0.9058], ["Hf", 0.8695, 0.9142, 0.7446], ["O", 0.1787, 0.196, 0.9038], ["O", 0.8742, 0.2562, 0.7059], ["Ti", 0.9023, 0.3767, 0.7825], ["O", 0.6873, 0.3579, 0.957], ["Ti", 0.2679, 0.6858, 0.7595], ["O", 0.6718, 0.8188, 0.9606], ["Ti", 0.1268, 0.8201, 0.8502], ["O", 0.2774, 0.0974, 0.6582], ["Ti", 0.8471, 0.1141, 0.883], ["O", 0.8205, 0.6927, 0.6558], ["O", 0.4508, 0.8774, 0.7603], ["O", 0.1698, 0.834, 0.9597], ["Ti", 0.3605, 0.9723, 0.7423], ["O", 0.0547, 0.7244, 0.8818], ["Ti", 0.382, 0.4039, 0.6846], ["O", 0.0534, 0.6726, 0.824], ["Ti", 0.5089, 0.6753, 0.9403], ["O", 0.8122, 0.1213, 0.6565], ["O", 0.1857, 0.4115, 0.8131], ["Ti", 0.8616, 0.397, 0.6849], ["O", 0.0101, 0.4833, 0.6578], ["O", 0.9958, 0.854, 0.9187], ["O", 0.5056, 0.3658, 0.9077], ["O", 0.8358, 0.9565, 0.7921], ["Hf", 0.4908, 0.5637, 0.7566], ["O", 0.9716, 0.5862, 0.7032], ["O", 0.3057, 0.5517, 0.7527], ["O", 0.2271, 0.1718, 0.8085], ["Ti", 0.3202, 0.6507, 0.8927], ["Ti", 0.1862, 0.0364, 0.7819], ["O", 0.8396, 0.2212, 0.962], ["Hf", 0.0669, 0.2956, 0.7233], ["O", 0.2406, 0.3338, 0.6569], ["O", 0.6818, 0.8323, 0.6563], ["O", 0.8643, 0.7339, 0.7566], ["O", 0.3149, 0.8716, 0.8516], ["Ti", 0.4453, 0.129, 0.6842], ["O", 0.9672, 0.0879, 0.7082], ["Ti", 0.717, 0.1863, 0.7342], ["O", 0.6264, 0.7612, 0.7644], ["Ti", 0.6311, 0.922, 0.7762], ["O", 0.7742, 0.8255, 0.85], ["O", 0.5008, 0.7855, 0.9106], ["O", 0.4464, 0.4688, 0.7953], ["O", 0.6706, 0.9929, 0.8732], ["O", 0.9906, 0.006, 0.6572], ["Hf", 0.6701, 0.5068, 0.9299], ["O", 0.8362, 0.681, 0.9577], ["O", 0.4787, 0.0014, 0.9597], ["O", 0.0844, 0.9676, 0.8596], ["Hf", 0.1435, 0.0723, 0.6922], ["O", 0.5315, 0.5212, 0.9594], ["Ti", 0.3093, 0.3565, 0.819], ["O", 0.2559, 0.7464, 0.7209], ["O", 0.7575, 0.6193, 0.7049], ["O", 0.209, 0.6765, 0.9161], ["O", 0.3124, 0.698, 0.8044], ["O", 0.2873, 0.0223, 0.7091], ["Ti", 0.9151, 0.9588, 0.828], ["O", 0.3767, 0.6625, 0.9635], ["O", 0.4976, 0.0505, 0.657], ["O", 0.9448, 0.3953, 0.82], ["Ti", 0.1758, 0.6349, 0.6862], ["O", 0.2364, 0.2694, 0.7127], ["O", 0.8451, 0.5122, 0.9144], ["Ti", 0.7559, 0.5236, 0.7394], ["O", 0.5793, 0.9421, 0.8133], ["O", 0.5196, 0.5401, 0.6565], ["Hf", 0.0332, 0.6842, 0.9257], ["O", 0.4903, 0.5697, 0.7089], ["O", 0.7231, 0.3445, 0.6592], ["Ti", 0.652, 0.6773, 0.6836], ["O", 0.7438, 0.0291, 0.7453], ["O", 0.0062, 0.8769, 0.7078], ["O", 0.351, 0.5166, 0.9117], ["O", 0.7222, 0.2272, 0.7721], ["O", 0.7446, 0.3669, 0.7207], ["O", 0.4756, 0.3085, 0.6855], ["Ti", 0.3464, 0.3569, 0.8963], ["O", 0.7442, 0.8471, 0.7069], ["O", 0.5834, 0.4526, 0.7489], ["O", 0.2071, 0.5784, 0.8597]]}, "definitions": "The barrier for holes is the channel's valence edge less the insulator's, and that for electrons is the insulator's conduction edge less the channel's. By our own rule, the glass's valence edge passes over one filled level for every 20 anions, which in oxides usually puts it 0.2 to 0.7 eV under the highest, and with nitrogen can put it further. Its conduction edge passes over up to as many empty levels that are spread over fewer than ten atoms.", "run_times": ["r²SCAN and HSE06 on the channel's crystal (4 atoms): 11 s on 16 vCPUs (Intel Xeon).", "melt, quench and vibrations of the glass with PET-MAD, 6 runs (105 atoms): 1,801 to 2,863 s each on 4 vCPUs (AMD EPYC).", "r²SCAN relaxation of the glass in the DFT code, 6 runs (105 atoms): 238 to 705 s each on 16 vCPUs (AMD EPYC, Intel Xeon).", "levels of the glass in the DFT code, once with HSE06 and twice with dielectric-dependent PBE0, 6 runs (105 atoms): 349 to 1,155 s each on 16 vCPUs (AMD EPYC, Intel Xeon).", "melt and quench of the insulator on the channel with PET-MAD, 10 runs (282 atoms): 697 to 2,134 s each on 16 vCPUs (AMD EPYC, Intel Xeon).", "r²SCAN relaxation of the stack in the DFT code, 10 runs (372 atoms): 369 to 894 s each on 16 vCPUs (AMD EPYC)."]}